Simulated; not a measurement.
{"formula": "AgIn4SnS8", "space_group": "R3m", "property": "Bader charges", "method": {"name": "r²SCAN, with Bader's analysis of the density", "program": "our DFT code", "known_error": "In our tests on over 100 crystals, our DFT code's and VASP's mean charges of an element differed by 0.01 e in the median, and by about 0.3 e at most, in perchlorates, where our DFT code's match a calculation with all the electrons."}, "notes": ["Sites are numbered by element in the order of the structure's list, and are given only where an element's atoms differ by 0.05 e or more.", "A Bader charge is not an oxidation state: in a salt it's usually smaller, and in an alloy it also counts how the atoms share the space.", "Our own script averages the atoms' charges, and gives any maximum of the density on a bond between two like atoms of a non-metal or metalloid to those atoms.", "Electrons between the atoms, as in an electride, count as an atom's unless the density has a maximum there.", "The values leave out spin–orbit coupling."], "values": {"mean_charges_e": {"Ag": 0.46, "In": 1.41, "Sn": 1.43, "S": -0.94}, "charges_of_unlike_sites_e": {"In1": 1.31, "In2": 1.45}, "mean_basin_volumes_Å3": {"Ag": 22.8, "In": 16.7, "Sn": 17.0, "S": 27.6}}, "structure": {"cell": {"a": 7.773, "c": 18.761}, "sites": [["Ag", "3a", 0, 0, 0], ["In", "3a", 0, 0, 0.2458], ["In", "9b", 0.1731, 0.8269, 0.456], ["Sn", "3a", 0, 0, 0.6297], ["S", "3a", 0, 0, 0.3824], ["S", "3a", 0, 0, 0.8658], ["S", "9b", 0.1573, 0.8427, 0.7106], ["S", "9b", 0.1774, 0.8226, 0.2035]], "relaxed_in": "r²SCAN", "starting_structure": "a calculated one from the Alexandria database"}, "ground_state": {"method": "r²SCAN", "program": "our DFT code", "energy_above_hull_meV_per_atom": 36, "magnetic_order": "none"}, "run_times": {"this_property": ["Our DFT code, r²SCAN single point with Bader charges (14 atoms, 7×7×7 k-mesh): 12 s on 16 vCPUs (AMD EPYC)."]}}